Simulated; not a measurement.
{"formula": "Y3Mg4", "space_group": "I4/mmm", "property": "electric field gradients and quadrupole couplings", "method": {"name": "r²SCAN", "program": "dft", "known_error": "In our tests on 74 crystals, none a known magnet or with a U, 83 quadrupole couplings lay typically 10% from the measured ones, but small ones can be far off, and in four salts with nearly degenerate d orbitals Fe's Mössbauer splittings were mostly 1.6 to 3 times too large."}, "notes": ["The gradients are for atoms at rest. Vzz is the tensor's principal value of largest size. A coupling is the size of eQVzz/h, for the isotope's tabulated quadrupole moment Q (Stone, IAEA, INDC(NDS)-0833, 2021). A site's number counts its element's sites in the structure's order.", "The gradients are those of the magnetic state, whose order, uneven filling of the orbitals or slight distortion can give a site a gradient or an asymmetry that the structure's symmetry forbids. Where it makes a site's atoms differ, the largest is given. An NQR line leaves out the hyperfine field of that order, which would split it."], "caution": "Some of these results are doubtful; see the notes after them.", "values": {"sites": {"Y1": {"Vzz_1e21_V_per_m2": -2.89, "asymmetry": 0.0}, "Y2": {"Vzz_1e21_V_per_m2": -3.51, "asymmetry": 0.0}, "Mg1": {"Vzz_1e21_V_per_m2": -0.35, "asymmetry": 0.0, "Vzz_axis": "along c", "isotope": "25Mg", "quadrupole_coupling_size_MHz": 1.7, "highest_NQR_line_MHz": 0.511}, "Mg2": {"Vzz_1e21_V_per_m2": -0.35, "asymmetry": 0.0, "Vzz_axis": "along c", "isotope": "25Mg", "quadrupole_coupling_size_MHz": 1.69, "highest_NQR_line_MHz": 0.507}}}, "structure": {"cell": {"a": 3.461, "c": 31.791}, "sites": [["Y", "2a", 0, 0, 0], ["Y", "4e", 0, 0, 0.292], ["Mg", "4e", 0, 0, 0.1334], ["Mg", "4e", 0, 0, 0.4272]], "relaxed_in": "r²SCAN", "starting_structure": "a calculated one from the Alexandria database"}, "ground_state": {"method": "r²SCAN", "program": "dft", "energy_above_hull_meV_per_atom": 59, "magnetic_order": "ferromagnetic", "kind_of_order_is_decided_in_this_method": false}, "notes_on_the_results": {"notes": ["At Y1 and Y2, a coarser mesh of k-points may change the gradient by up to a quarter, or by 0.04 × 10²¹ V/m² where it is small.", "The remaining notes are on the crystal's structure and ground state.", "The magnetic order is undecided, since the lowest states are too close to rank with confidence. DFT often gives a metal weak moments that the real one lacks, so this one's may not be real."]}, "run_times": {"this_property": ["r²SCAN single point with electric field gradients, 2 runs (7 atoms, spin-polarised): 30 s (968 k-points) and 41 s (2,187 k-points) on 16 vCPUs (AMD EPYC)."]}}